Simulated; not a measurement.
{"formula": "KCr(C2O4)2·2H2O", "space_group": "C2/m", "property": "magnetic ordering temperature, exchange couplings and magnons", "method": {"name": "r²SCAN+U (U = 1 eV on Cr) fit to collinear orders' energies, with a classical Monte Carlo", "program": "The DFT code and UppASD 6.0.2", "known_error": "On oxides and fluorides with a U it was mostly too low, and came within a quarter of the measured ordering temperature for 7 of 9 in our first test but only 1 of 11 in a second, where it gave 0.1 to 2 times the measured one, and it was far too high for a ferromagnetic iodide."}, "notes": ["These values belong to the calculated collinear order, which may well not be the real one, and another order would have others.", "The couplings are from the energies of collinear orders, with the relaxed crystal held. 10 runs were made, in cells of up to 40 atoms. The k-meshes have 20 to 24 points.", "The model leaves out anisotropy, which can hold a collinear order against a small gain.", "The Curie–Weiss temperature is much rougher than an ordering temperature, and can have the wrong sign where couplings compete.", "A coupling's neighbours are the number of such pairs that an atom of its first site has, on average.", "With the same couplings, quantum spins S would have mean-field and Curie–Weiss temperatures (S + 1)/S times as large as these classical ones.", "With a U the couplings and magnons may still be too strong. Classical spins order too low, which can hide that in the temperature.", "The remaining notes are on the crystal's structure and ground state.", "In our tests on oxides, the gap in r²SCAN with a U missed measured ones by 0.5 eV on average, and was about as often too wide as too narrow.", "r²SCAN+U can choose the wrong magnetic order, or give one to a crystal that really has none."], "caution": "Some of these results are doubtful; see the notes after them.", "structure": {"cell": {"a": 6.593, "b": 7.164, "c": 9.932, "beta": 91.36}, "sites": [["K", "2a", 0, 0, 0], ["Cr", "2d", 0, 0.5, 0.5], ["H", "8j", 0.1503, 0.1129, 0.4013], ["C", "8j", 0.1298, 0.3915, 0.2466], ["O", "4i", 0.2085, 0, 0.4449], ["O", "8j", 0.0624, 0.3194, 0.3574], ["O", "8j", 0.1907, 0.3032, 0.1512]], "relaxed_in": "r²SCAN+U (U = 1 eV on Cr)", "starting_structure": "a measured one from the Crystallography Open Database"}, "values": {"curie_temperature_K": null, "mean_field_temperature_K": null, "curie_weiss_temperature_K": -0.84, "model_keeps_the_order": false, "magnon_bandwidth_meV": null, "mean_spins_with_what_they_induce_μB": {"Cr": 3.0}, "chief_couplings": [{"pair": "Cr–Cr", "distance_Å": 4.87, "neighbours": 4, "J_meV": -0.07}, {"pair": "Cr–Cr", "distance_Å": 6.59, "neighbours": 2, "J_meV": 0.03}, {"pair": "Cr–Cr", "distance_Å": 9.93, "neighbours": 2, "J_meV": 0.0}]}, "ground_state": {"method": "r²SCAN+U", "program": "dft", "energy_above_hull_meV_per_atom": 54, "magnetic_order": "ferromagnetic", "kind_of_order_is_decided_in_this_method": false}, "notes_on_the_results": {"notes": ["They are fitted to E = −Σ J e·e over pairs of unit vectors, so a positive J favours parallel spins. There are 3 couplings, out to 9.9 Å, which take in those of longer bonds. The fit has no separate term for one bond within that reach. The fit misses the energies by 0.00 meV per spin, where those energies span 0.29 meV per spin. One of the orders lies 0.29 meV per spin below the calculated order.", "All of one atom's couplings add up to: Cr −0.22 meV.", "Cooled in UppASD, the model ends in another collinear order, 0.29 meV per spin below this order. In that state the Cr–Cr pairs at 4.87 Å that are parallel in this order have a mean cosine of −1.00, and the Cr–Cr pairs at 9.93 Å that are parallel in this order have a mean cosine of −1.00.", "In a classical Monte Carlo (UppASD) the cooled state orders at 0.71 K, against 1.4 K in mean field. Since that state isn't the collinear order that was calculated, neither of its temperatures is given as a value. In one direction its order has next to no stiffness, since its layers or chains are hardly coupled or since couplings cancel, and a lone layer or chain of such spins never quite orders. So the Monte Carlo's figure is only an estimate: the temperature at which the order spreads across the finite sample that was simulated, or across one of its layers. Whether and where the real crystal orders would depend on its anisotropy and on quantum fluctuations, which are left out.", "The remaining notes are on the crystal's structure and ground state.", "The magnetic order is undecided, since the lowest states are too close to rank with confidence.", "The gap depends on the order: in r²SCAN+U and on the same k-points, another state, with opposed spins and no net moment, has a gap that is 0.08 eV wider."]}, "run_times": {"this_property": ["r²SCAN+U single point, 10 runs (40 atoms, spin-polarised): from 9 s (20 k-points) to 18 s (24 k-points) on 16 vCPUs, summing to 2.0 min.", "UppASD, classical Heisenberg Monte Carlo temperature scan with the model's ground state (1 spin and 4 couplings per cell, supercells of some thousands of spins): 34 s on 16 vCPUs (Intel Xeon).", "Together these used 42 vCPU-minutes."]}}